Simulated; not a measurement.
{"formula": "SrCrAmO4", "space_group": "I4mm", "property": "band gap", "method": {"name": "HSE06, without phonons or spin–orbit coupling", "program": "our DFT code", "known_error": "We have no test on such magnets, and in our tests on four magnetic dioxides of actinides HSE06 missed the measured gap by 0.3 eV on average."}, "notes": ["Whether the gap is direct is judged in the zone of the magnetic cell, which is 4 times as large as the crystal's primitive cell and folds its bands.", "With americium this gap may depend on the code: in our one test, of its diiodide, VASP's was 0.4 eV narrower than our DFT code's.", "HSE06 can hold up moments and open a false gap in a compound that is really a metal, as many with one d electron or a mixed valence are.", "Excitations within a partly filled d shell can absorb light far below this gap.", "Spin–orbit coupling, which is left out, splits a partly filled f shell, and may change this gap markedly.", "The remaining notes are on the crystal's structure and ground state.", "Nearly all the compounds of Am from which the hull is built are copies of like elements' compounds, so a missing competing phase is likelier than usual.", "A partly filled 5f shell has several states in r²SCAN, and a calculation can end in one that is up to 0.1 eV per atom above the lowest, with another gap and another ranking of the magnetic orders. In our tests against measurement, r²SCAN bound trivalent americium too weakly, by about 0.8 eV for each Am atom, and tetravalent by 0.4. So it can make americium divalent where it really isn't.", "The ground state's moments on americium are the spins alone, without the orbital moments that spin–orbit coupling brings. In trivalent americium, the usual kind, the orbital moment cancels the spin, so americium may really have no moment.", "r²SCAN puts the filled 5f levels of americium too high and the empty ones too low, so the real gap may be much wider than r²SCAN's, as it was by 1.5 to 2 eV in our tests of three dioxides.", "r²SCAN+U can choose the wrong magnetic order, or give one to a crystal that really has none."], "caution": "The crystal's structure or ground state is in some doubt; see the notes after the results.", "values": {"band_gap_eV": 2.71, "gap_type": "indirect, but nearly direct", "least_direct_gap_eV": 2.74, "band_gap_with_spin_orbit_eV": null, "sizes_of_the_largest_moments_within_atomic_spheres_μB": {"Am": 5.38, "Cr": 2.34}}, "structure": {"cell": {"a": 3.84, "c": 12.257}, "sites": [["Sr", "2a", 0, 0, 0], ["Cr", "2a", 0, 0, 0.3594], ["Am", "2a", 0, 0, 0.7163], ["O", "2a", 0, 0, 0.1955], ["O", "2a", 0, 0, 0.5297], ["O", "4b", 0, 0.5, 0.3515]], "relaxed_in": "r²SCAN+U (U = 1 eV on Cr)", "starting_structure": "a guess, made by putting other elements into another crystal's structure, with its cell estimated from like compounds, by learned potentials and a fit to DFT's volumes"}, "ground_state": {"method": "r²SCAN+U", "program": "our DFT code", "energy_above_hull_meV_per_atom": 0, "band_gap_eV": 0.47, "band_gap_with_spin_orbit_eV": 0.36, "magnetic_order": "antiferromagnetic"}, "notes_on_the_results": {"notes": ["HSE06 with spin–orbit coupling isn't set up here for magnets. The change that the coupling makes in r²SCAN+U would leave a gap of 2.60 eV, but what it does to this partly filled shell there needn't hold in HSE06.", "The remaining notes are on the crystal's structure and ground state.", "In its magnetic order, a distortion strains the crystal by up to 0.3% and shifts atoms by up to 0.03 Å, which is averaged out in the structure that is given."]}, "run_times": {"this_property": ["Our DFT code, HSE06 single point with band energies, 2 runs (28 atoms, 18 k-points, bands at 7 k-points, spin-polarised): 9.9 to 25 min each on 16 vCPUs.", "Our DFT code, PBEsol+U single point, 2 runs (28 atoms, 12 k-points, spin-polarised): 60 s to 2.3 min each on 4 vCPUs (Intel Xeon).", "Our DFT code, PBEsol+U search for the lowest filling of the orbitals (28 atoms, 12 k-points, spin-polarised, light settings): 5.3 min on 4 vCPUs (Intel Xeon).", "Together these used 10 vCPU-hours."]}}